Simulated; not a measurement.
{"material": "amorphous SiO₂/largely crystalline HfO₂ with an oxide layer of 50% Ge and 50% La", "family": "dipole layers between amorphous silica and largely crystalline hafnia", "design": {"dopant": "Ge", "codopant": "La", "share": 50}, "added_cations_1e14_per_cm2": {"Ge": 3.63, "La": 3.63}, "method": "Learned potentials made this structure. NEP89 quenched the two films, and PET-MAD relaxed them, and then, with every mass set to 25 u, melted the middle of the stack at 5000 K, held it at 3200 K for 4.5 ps, cooled it to 1400 K in 9 ps and then to 100 K, and relaxed it. r²SCAN at 500 eV (PAW, Γ point, dipole correction) then relaxed it for up to 12 steps, towards 0.12 eV/Å. Atoms tagged 0 stayed where the potentials put them, and those tagged 2 moved as one body. The undoped stacks' and crystalline oxides' values were calculated beforehand in the DFT code, with the same PAW files. A threshold shift is the vacuum step of a blank, which is the same stack with a layer of HfO₂, less this stack's.", "check_against_measurements": "This method missed its check: for six elements, differences between mean shifts were 0.32 V off, where 0.25 was allowed and predicting no change gives 0.44. That supports a large change's direction, and not its size. The other quantities are unchecked. No measured shift was compared for Ge.", "limits": "There is no silicon channel, gate metal or fixed charge, and the layer was put at the interface by hand. The potentials have no explicit long-range electrostatics. PET-MAD's energies favour large dipoles more than r²SCAN's do, so it probably exaggerates differences between layers. The slab's free faces can set its gap. The melt's height is fixed by an assumed volume for each oxide, which the added thickness mostly repeats.", "note": "This is one small glass. Its step scatters from glass to glass by 0.6 to 1.2 V, depending on the layer, so only the mean of many is a prediction. A state's shares are as the DFT code divides it among the atoms, and another division would give other shares.", "zero_of_the_shifts": "The blank only adds HfO₂ to HfO₂, which should shift nothing, yet its vacuum step lies 0.26 ± 0.05 V from that of the stack with no layer, for an unknown cause. So the zero of these shifts is unsure by about that much, and those from the blank were mostly more negative than the measured ones.", "threshold_shift_of_all_cells_V": {"mean": -0.325, "standard_error": 0.071, "cells": 128, "mean_from_the_stack_with_no_layer": -0.06}, "r2SCAN": {"vacuum_step_hafnia_less_silica_eV": -1.235, "slab_gap_eV": 4.037, "highest_filled_state_shares": {"Si": 0.0, "O": 0.95, "Hf": 0.03, "La": 0.01, "Ge": 0.01}, "lowest_empty_state_shares": {"Si": 0.0, "O": 0.41, "Hf": 0.58, "La": 0.01, "Ge": 0.0}, "threshold_shift_V": 0.274, "largest_force_left_eV_per_angstrom": 0.114, "dopants": {"Ge": {"effective_coordination_number": 3.9, "oxygen_bond_angstrom": 1.753, "share_of_its_oxygens_on_Si": 0.33, "share_of_its_oxygens_on_Hf": 0.47}, "La": {"effective_coordination_number": 5.1, "oxygen_bond_angstrom": 2.4, "share_of_its_oxygens_on_Si": 0.5, "share_of_its_oxygens_on_Hf": 0.45}}, "Si_O_Si_bridges": 42, "oxygens_on_one_Si": 12, "O_O_bonds": 0}, "structure_from_the_learned_potentials": {"cell_angstrom": [10.5, 10.5, 29.0], "elements": "Si O Si O O Si Si O Si O O O O Si O Si O O O O Si O Si O O Si Si Si O O O O Si O O Si O O O Si O O O Si O Si O O O O O O O Si Si O O O O O O O Si Si Si O Si O O Si O O Hf Hf Hf Hf Hf O O O Hf Hf O Hf Hf O O O O O O Hf O O O O O O Hf Hf O Hf O O O O O O Hf O O O Hf O Hf O Hf Hf O O O O O Hf O Hf O O O O O Hf Hf O Hf Hf O O O O O O O O O La O O O O La Ge Ge Ge O O La O La O O O Ge O O O", "tags": "1111001010010000000001011110000101010010101000101011001100011111111100112221222221112211211212121111121211121212221211212212121212211221211121221111111111111111111111", "positions_angstrom": [[7.876, 5.144, 8.731], [0.442, 6.109, 18.391], [1.414, 4.888, 11.479], [0.07, 1.936, 13.264], [0.617, 8.298, 5.595], [5.634, 7.336, 8.275], [7.499, 4.609, 11.782], [6.863, 6.361, 8.725], [0.631, 0.538, 13.878], [8.092, 10.269, 7.671], [0.619, 5.64, 5.73], [7.964, 0.499, 10.243], [3.835, 1.949, 5.104], [0.667, 4.243, 6.56], [4.625, 6.351, 7.449], [8.202, 0.136, 6.076], [4.425, 3.103, 7.346], [7.179, 9.641, 5.265], [0.771, 4.534, 8.159], [8.822, 2.155, 8.305], [4.677, 1.736, 8.184], [7.819, 4.399, 10.174], [8.435, 2.931, 6.938], [2.998, 9.487, 9.046], [3.458, 4.028, 15.504], [7.4, 7.566, 12.806], [2.654, 2.12, 10.54], [1.352, 7.004, 6.191], [7.817, 1.752, 5.954], [5.42, 7.312, 5.103], [9.778, 3.491, 6.238], [1.439, 10.289, 12.64], [3.579, 0.453, 5.747], [9.71, 3.668, 14.995], [2.006, 3.444, 6.128], [4.064, 9.003, 10.156], [9.753, 10.49, 5.596], [1.272, 7.04, 7.824], [5.723, 7.632, 12.865], [5.799, 8.831, 5.669], [5.184, 10.046, 10.686], [2.869, 7.014, 5.642], [2.048, 3.635, 10.67], [7.788, 0.97, 8.719], [6.238, 1.427, 8.508], [0.658, 9.84, 6.092], [9.306, 5.962, 8.601], [2.009, 0.063, 5.538], [0.749, 9.152, 10.312], [0.725, 9.852, 7.701], [6.362, 0.596, 12.736], [1.857, 0.775, 14.979], [3.978, 0.544, 7.325], [3.627, 3.347, 5.95], [1.478, 8.94, 11.745], [1.584, 1.073, 9.815], [5.976, 8.555, 7.262], [4.214, 4.76, 5.351], [7.401, 4.099, 7.461], [5.975, 4.326, 12.165], [1.264, 6.226, 14.858], [3.952, 2.025, 9.591], [2.056, 6.78, 13.613], [0.425, 5.968, 8.784], [9.835, 3.385, 13.376], [4.878, 7.738, 9.63], [1.473, 10.071, 9.143], [1.067, 7.702, 12.674], [4.566, 9.791, 5.186], [4.319, 6.324, 5.847], [0.289, 4.419, 12.538], [0.902, 5.958, 10.346], [6.814, 4.409, 22.365], [9.401, 2.655, 23.464], [4.151, 9.658, 23.456], [4.51, 4.174, 17.149], [9.403, 9.655, 23.461], [8.254, 0.909, 23.889], [5.405, 6.156, 21.881], [2.683, 6.158, 22.076], [1.567, 4.408, 22.368], [5.77, 6.302, 19.784], [0.39, 10.171, 17.486], [2.683, 2.571, 19.681], [9.4, 6.154, 23.463], [5.445, 4.411, 23.84], [9.268, 4.636, 20.02], [1.749, 4.327, 20.231], [0.194, 7.91, 23.83], [3.972, 6.985, 19.737], [10.137, 3.024, 17.725], [1.567, 7.909, 22.36], [10.026, 10.1, 14.481], [8.253, 4.408, 23.892], [5.36, 9.389, 15.077], [0.194, 4.404, 23.837], [9.321, 8.511, 19.196], [1.342, 1.135, 20.205], [2.099, 0.515, 16.952], [5.868, 0.685, 16.169], [4.264, 3.794, 19.214], [6.816, 7.903, 22.361], [6.98, 4.316, 15.981], [2.68, 2.66, 22.08], [4.211, 1.207, 19.75], [2.298, 2.33, 17.729], [4.104, 0.062, 17.169], [0.156, 2.65, 21.882], [5.972, 2.596, 19.556], [7.935, 6.154, 22.07], [2.459, 9.703, 18.775], [5.402, 2.666, 21.88], [6.818, 0.908, 22.362], [2.68, 9.659, 22.068], [0.416, 9.794, 19.539], [5.443, 0.91, 23.829], [9.528, 2.705, 19.599], [7.535, 9.682, 19.391], [8.254, 7.901, 23.889], [7.19, 7.65, 20.208], [7.93, 2.66, 22.075], [3.004, 7.912, 23.887], [6.788, 0.89, 20.266], [4.151, 2.66, 23.466], [1.132, 7.755, 20.232], [1.565, 0.908, 22.362], [7.795, 2.756, 18.575], [3.004, 0.907, 23.887], [2.931, 5.393, 17.687], [0.153, 9.659, 21.876], [5.445, 7.909, 23.833], [9.742, 6.548, 19.877], [8.394, 2.986, 16.543], [3.003, 4.412, 23.897], [4.152, 6.159, 23.466], [2.274, 6.124, 19.412], [5.403, 9.654, 21.873], [7.887, 7.812, 14.312], [5.517, 2.364, 17.463], [6.526, 4.451, 20.291], [0.16, 6.154, 21.883], [9.293, 0.578, 19.658], [0.194, 0.903, 23.836], [7.927, 9.656, 22.079], [4.871, 1.611, 14.729], [1.136, 4.617, 16.412], [7.738, 1.385, 15.766], [5.498, 9.123, 19.169], [8.284, 6.81, 17.016], [5.826, 5.662, 17.847], [4.366, 3.565, 13.416], [6.912, 6.013, 16.437], [6.896, 10.222, 11.384], [4.156, 10.11, 18.946], [7.287, 9.974, 17.459], [3.33, 7.714, 14.114], [8.974, 8.973, 16.081], [3.109, 8.758, 11.471], [4.176, 0.024, 13.173], [2.542, 5.576, 12.515], [8.409, 3.538, 12.638], [7.896, 6.143, 12.192], [5.073, 7.778, 14.482], [7.739, 8.718, 11.687], [3.209, 1.856, 12.05], [5.47, 6.404, 15.454]]}, "structure_after_r2SCAN": {"cell_angstrom": [10.5, 10.5, 29.0], "elements": "Si O Si O O Si Si O Si O O O O Si O Si O O O O Si O Si O O Si Si Si O O O O Si O O Si O O O Si O O O Si O Si O O O O O O O Si Si O O O O O O O Si Si Si O Si O O Si O O Hf Hf Hf Hf Hf O O O Hf Hf O Hf Hf O O O O O O Hf O O O O O O Hf Hf O Hf O O O O O O Hf O O O Hf O Hf O Hf Hf O O O O O Hf O Hf O O O O O Hf Hf O Hf Hf O O O O O O O O O La O O O O La Ge Ge Ge O O La O La O O O Ge O O O", "tags": "1111001010010000000001011110000101010010101000101011001100011111111100112221222221112211211212121111121211121212221211212212121212211221211121221111111111111111111111", "positions_angstrom": [[7.873, 5.149, 8.693], [-0.097, 5.999, 18.129], [1.248, 4.771, 11.431], [-0.274, 1.685, 12.952], [0.617, 8.298, 5.595], [5.634, 7.336, 8.275], [7.298, 4.526, 11.644], [6.863, 6.361, 8.725], [0.347, 0.383, 13.711], [8.092, 10.269, 7.671], [0.619, 5.64, 5.73], [7.934, 0.49, 10.243], [3.835, 1.949, 5.104], [0.667, 4.243, 6.56], [4.625, 6.351, 7.449], [8.202, 0.136, 6.076], [4.425, 3.103, 7.346], [7.179, 9.641, 5.265], [0.771, 4.534, 8.159], [8.822, 2.155, 8.305], [4.677, 1.736, 8.184], [7.807, 4.354, 10.094], [8.435, 2.931, 6.938], [2.978, 9.448, 8.991], [2.969, 3.954, 15.28], [7.182, 7.495, 12.65], [2.6, 2.094, 10.488], [1.352, 7.004, 6.191], [7.817, 1.752, 5.954], [5.42, 7.312, 5.103], [9.778, 3.491, 6.238], [1.342, 10.172, 12.593], [3.579, 0.453, 5.747], [9.489, 3.354, 14.798], [2.006, 3.444, 6.128], [4.027, 8.963, 10.111], [9.753, 10.49, 5.596], [1.272, 7.04, 7.824], [5.509, 7.66, 12.687], [5.799, 8.831, 5.669], [5.124, 10.037, 10.618], [2.869, 7.014, 5.642], [1.966, 3.59, 10.594], [7.788, 0.97, 8.719], [6.238, 1.427, 8.508], [0.658, 9.84, 6.092], [9.29, 5.968, 8.524], [2.009, 0.063, 5.538], [0.696, 9.098, 10.226], [0.725, 9.852, 7.701], [6.319, 0.448, 12.743], [1.436, 0.798, 14.88], [3.978, 0.544, 7.325], [3.627, 3.347, 5.95], [1.398, 8.856, 11.658], [1.552, 1.036, 9.778], [5.976, 8.555, 7.262], [4.214, 4.76, 5.351], [7.401, 4.099, 7.461], [5.752, 4.232, 11.89], [0.909, 6.274, 14.743], [3.921, 2.012, 9.573], [1.829, 6.702, 13.536], [0.398, 5.968, 8.762], [9.585, 3.158, 13.17], [4.861, 7.701, 9.626], [1.462, 10.038, 9.121], [0.926, 7.601, 12.51], [4.566, 9.791, 5.186], [4.319, 6.324, 5.847], [0.089, 4.212, 12.406], [0.796, 5.901, 10.337], [6.225, 4.273, 22.108], [8.813, 2.52, 23.206], [3.562, 9.522, 23.199], [3.787, 3.877, 17.04], [8.815, 9.519, 23.204], [7.666, 0.773, 23.632], [4.816, 6.02, 21.623], [2.094, 6.022, 21.819], [0.979, 4.273, 22.11], [5.222, 6.134, 19.49], [-0.102, 10.166, 17.274], [2.238, 2.462, 19.541], [8.812, 6.018, 23.206], [4.856, 4.275, 23.582], [8.776, 4.48, 19.74], [1.192, 4.187, 20.004], [-0.394, 7.775, 23.572], [3.429, 6.822, 19.462], [9.828, 2.789, 17.564], [0.979, 7.773, 22.102], [9.778, 9.887, 14.29], [7.664, 4.273, 23.634], [5.104, 9.245, 14.996], [-0.395, 4.268, 23.58], [8.802, 8.422, 18.873], [0.77, 1.072, 19.91], [1.642, 0.504, 16.807], [5.49, 0.557, 16.07], [3.794, 3.676, 19.158], [6.228, 7.768, 22.104], [6.897, 4.134, 15.767], [2.092, 2.525, 21.822], [3.698, 1.045, 19.536], [2.069, 2.356, 17.508], [3.626, -0.047, 16.964], [-0.433, 2.515, 21.624], [5.552, 2.476, 19.315], [7.346, 6.018, 21.812], [1.946, 9.581, 18.567], [4.813, 2.531, 21.623], [6.229, 0.772, 22.104], [2.092, 9.523, 21.811], [-0.114, 9.666, 19.281], [4.855, 0.774, 23.571], [9.146, 2.522, 19.421], [7.026, 9.523, 19.207], [7.666, 7.765, 23.632], [6.69, 7.449, 19.941], [7.341, 2.524, 21.818], [2.415, 7.776, 23.629], [6.25, 0.747, 20.03], [3.562, 2.524, 23.209], [0.559, 7.645, 19.988], [0.976, 0.772, 22.105], [7.409, 2.57, 18.355], [2.415, 0.771, 23.63], [2.369, 5.222, 17.55], [-0.436, 9.524, 21.618], [4.856, 7.773, 23.575], [9.102, 6.399, 19.533], [8.13, 2.713, 16.365], [2.415, 4.276, 23.639], [3.564, 6.023, 23.208], [1.69, 6.014, 19.236], [4.815, 9.518, 21.616], [7.616, 7.738, 14.171], [5.07, 2.233, 17.305], [6.061, 4.34, 20.038], [-0.429, 6.018, 21.625], [8.761, 0.426, 19.49], [-0.394, 0.768, 23.578], [7.338, 9.52, 21.822], [4.6, 1.538, 14.59], [0.644, 4.581, 16.162], [7.402, 1.134, 15.602], [4.988, 8.938, 18.946], [7.693, 6.702, 17.054], [5.233, 5.35, 17.558], [4.217, 3.56, 13.335], [6.499, 5.732, 16.324], [6.845, 10.168, 11.336], [3.652, 9.947, 18.736], [6.8, 9.874, 17.312], [3.125, 7.582, 14.02], [8.545, 8.927, 15.921], [3.033, 8.696, 11.393], [4.076, -0.063, 13.033], [2.32, 5.439, 12.523], [8.149, 3.423, 12.508], [7.659, 6.048, 12.108], [4.874, 7.651, 14.323], [7.612, 8.607, 11.525], [3.112, 1.822, 12.001], [5.292, 6.152, 15.079]]}, "run_times": ["melt and quench of 2 cells with the learned potential PET-MAD, 64 runs (166 atoms): 2,904 to 7,029 s each on 4 vCPUs (AMD EPYC, Intel Xeon).", "r²SCAN relaxation, 128 runs (166 atoms): 100 to 1,535 s each on 16 vCPUs (AMD EPYC, Intel Xeon).", "HSE06 single point, 4 runs (166 atoms): 404 to 807 s each on 16 vCPUs (AMD EPYC, Intel Xeon)."]}